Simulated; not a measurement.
{"step": "SiH2I2* → SiH2I* + I*", "covered_by": "CO*, 4 in the cell, or 3.0 a nm²", "face": "Mo₃Si(110)", "about": "Part of a network of reactions for the thermal atomic layer deposition of Mo3Si on itself. The slab was cut from the crystal at rev-vdW-DF2's lattice (a = 4.891 Å), and is 6.7 Å thick, with its lowest 44% of atoms held and Si outermost. In rev-vdW-DF2 it had the lowest surface energy of 15 endings of 5 low-index faces that aren't polar, each in its smallest cell, at chemical potentials midway between those of the film's equilibria with its two neighbouring solids. In rev-vdW-DF2's tests of this slab with Cl, CO and an adatom, a finer k-mesh than the energies' moved an energy of adsorption by up to 0.008 eV (0.5%), a wider cell (where the site was the same) by 0.005 eV (0.3%), and more held layers by 0.05 eV (3.1%), where the percentages are of those energies' mean size.", "method": "Plane-wave PAW DFT in our DFT code. rev-vdW-DF2 made the structures and vibrations, from starts that learned potentials proposed, and r²SCAN+rVV10, optB88-vdW and RPBE are single points on those structures. optB88-vdW is close kin to rev-vdW-DF2, so their agreement shows little. RPBE has no dispersion, so it binds large fragments too weakly, to the slab and to each other. A star marks what is adsorbed. Energies are electronic, with no zero-point energy unless they say so. PET-MAD ran with D3 dispersion. The slab is Mo48Si24, with its lowest 32 atoms held, in a cell of 1.35 nm² by 22.5 Å, with a dipole correction. Its k-mesh is 2×2 shifted for structures and 3×3 shifted for energies, which are extrapolated from a Gaussian smearing of 0.2 eV. Each energy had a search for lower electronic states. rev-vdW-DF2's also tested for a magnet, and the other methods have spin only where it found one. In a bond or a structure the slab's atoms are marked (s) and the layer's (l), and z is from the slab's highest atom under the layer alone. Atoms count as bonded within 1.22 times the sum of their covalent radii plus 0.1 Å, and hollows of different stacking aren't told apart. Wavenumbers are with the slab held still, so by the reduced mass the stretch of a bond to one of its atoms is too low, by up to about half where that atom is much the lighter. The layer is held still too, so the stretch of a heavy atom's bond to one of its light atoms can be several times too low. The layer's copies are spectators, and whatever the equation names is added to them. Every structure has that same count, which stay whole on the slab but are arranged anew, and its energy is taken against the layer alone, as its own search arranged it, which needn't be the lowest way. What is added can squeeze the spectators into the rest of a small cell, which can cost more than on a wide face at this coverage. Only a metal atom that is added, bare or in a complex, may bond to spectators, and not if one of its ligands is their like. Any other bond to one counts as another species, and so as another step. Whether such a layer would form, or last at a process's temperature, isn't tested here. Each reactant and product is at its lowest found, in a cell of its own with the whole layer. But SiH2I2* was sought by landing the free molecule, so a lower form may lie behind a barrier. A path may pass through such a form, and the values still count from the given one.", "the_layer_alone_in_rev-vdW-DF2": {"copies_by_their_bonds": {"C to 1 Mo": 4}}, "search": "The learned potential PET-MAD began 18 scans and 40 guesses with the bonds half made, tried tops in 64 further arrangements of the spectators, and refined the lowest. DFT tried 3 of its lowest paths, and a lower one may exist. Moves between sites, of the spectators too, are taken to be faster than the step.", "known_errors": ["Against 15 barriers of small molecules on Ru, Rh, Ir and NiAl, derived from measurements (three are those of functionals that match molecular beams, one of them RPBE), the mean absolute error was 0.41 eV (46% of the mean size) in rev-vdW-DF2, 0.50 (55%) in r²SCAN+rVV10, 0.35 (39%) in optB88-vdW and 0.16 (18%) in RPBE. On average rev-vdW-DF2 put the 7 from the gas 0.56 eV (77%) too low, the 5 splittings on the surface 0.29 eV (31%) too low and the 3 recombinations 0.28 eV (22%) too high. In rev-vdW-DF2, 29 differences between them of over 0.2 eV (0.87 on average) were 58% off, and 86% had the right sign. So rev-vdW-DF2 missed our pass mark (0.2 eV and 25%, with differences under 50% off and 85% right in sign). RPBE met it. Trends between faces are barely tested. No measured case had a halogen, a precursor or a large ligand, or was on Mo or a silicide.", "That check is of clean faces. Among spectators only two values were checked, water's binding among O on Ru and CO's barrier to burning among O on Rh (with 0.44 of a layer, against the measured 0.5), and the mean absolute error was 0.18 eV (20% of the mean size) in rev-vdW-DF2, 0.33 (37%) in r²SCAN+rVV10, 0.18 (21%) in optB88-vdW and 0.27 (30%) in RPBE. These are too few for a pass.", "A lower arrangement may exist. A fragment that is no step's reactant has seldom had such a start.", "Of 161 random states and tops on covered faces, a search twice as long from another seed found one lower by over 0.1 eV for 29 (18%), by 1.12 eV at most, and only a higher one for 25. It found one for 1 of the 2 that had none.", "In 14 random cases with no spin in the narrower cells, VASP's r²SCAN+rVV10 gave the saddles' heights over their two ends within 0.008 eV of this program's on average (1.0% of their mean size), and 0.04 eV at worst."], "outcome": "The top is a saddle that was converged on DFT's forces, with a negative curvature along its mode. DFT relaxations from its two sides gave the structures before and after it. Those could stop at 0.05 eV/Å, so either may be a shelf and no true minimum.", "top_above_the_reactants_eV": {"covered": {"rev-vdW-DF2": 0.16, "r²SCAN+rVV10": 0.14, "optB88-vdW": 0.18, "RPBE": 0.2, "range": "0.06 eV, 35% of their mean size (0.04 eV without RPBE)"}, "clean": {"rev-vdW-DF2": 0.15, "r²SCAN+rVV10": 0.14, "optB88-vdW": 0.16, "RPBE": 0.19}}, "top_above_the_free_molecule_eV": {"covered": {"rev-vdW-DF2": -1.65, "r²SCAN+rVV10": -1.75, "optB88-vdW": -1.52, "RPBE": -0.59, "range": "1.16 eV, 84% of their mean size (0.23 eV without RPBE)", "signs": "agree"}, "clean": {"rev-vdW-DF2": -1.72, "r²SCAN+rVV10": -1.83, "optB88-vdW": -1.58, "RPBE": -0.72}}, "top_above_the_products_eV": {"covered": {"rev-vdW-DF2": 0.62, "r²SCAN+rVV10": 0.53, "optB88-vdW": 0.67, "RPBE": 0.53, "range": "0.14 eV, 24% of their mean size (0.14 eV without RPBE)"}}, "reaction_energy_eV": {"covered": {"rev-vdW-DF2": -0.46, "r²SCAN+rVV10": -0.39, "optB88-vdW": -0.49, "RPBE": -0.33, "range": "0.16 eV, 38% of their mean size (0.10 eV without RPBE)", "signs": "agree"}}, "rise_of_the_top_from_the_clean_face_eV": {"rev-vdW-DF2": 0.07, "r²SCAN+rVV10": 0.08, "optB88-vdW": 0.06, "RPBE": 0.13, "range": "0.07 eV, of values near zero (0.02 eV without RPBE)", "signs": "agree"}, "entrance": "PET-MAD pressed the molecule through the layer onto the slab and lifted it off in several ways, and DFT relaxed only the highest point of the lowest one or two, with the height of its centre held and springs that keep its bonds from stretching far, which can raise it. A point whose layer then moved by over 0.8 Å is passed over, so the easiest way in may be lower. It lay 3.6 Å from the slab, and at -0.46 eV against the free molecule in rev-vdW-DF2. So no clear barrier over the gas was seen, but the potential may hide one further in. The layer moved by up to 0.3 Å in that relaxation, so a point further in may lie higher.", "rates": {"about": "By transition-state theory, at kT/h over the highest in free energy of the top and the two sides, with no tunnelling, diffusion or count of equivalent paths. Where two fragments meet, a constant is per site, and is to be multiplied by both coverages. The adsorbate's atoms vibrate harmonically on a rigid slab, with imaginary modes and those under 50 cm⁻¹ raised to that, which understates the entropy of what is loosely bound. They leave out the layer's own vibrations and the entropy of its arrangements.", "°C": [200, 300, 400], "forward": {"rev-vdW-DF2_zero_point_change_to_the_top_eV": -0.02, "rev-vdW-DF2_prefactor_over_the_top_at_300_°C_per_s": "2.9e+12", "log10_rate_constant_per_s": {"rev-vdW-DF2": [10.9, 11.2, 11.4], "r²SCAN+rVV10": [11.1, 11.4, 11.6], "optB88-vdW": [10.8, 11.1, 11.3], "RPBE": [10.5, 10.9, 11.1], "range": [0.6, 0.5, 0.5], "range_without_RPBE": [0.3, 0.3, 0.3]}}, "backward": {"rev-vdW-DF2_zero_point_change_to_the_top_eV": -0.03, "rev-vdW-DF2_prefactor_over_the_top_at_300_°C_per_s": "1.6e+12", "log10_rate_constant_per_s": {"rev-vdW-DF2": [5.9, 7.0, 7.8], "r²SCAN+rVV10": [6.8, 7.8, 8.4], "optB88-vdW": [5.4, 6.6, 7.4], "RPBE": [6.8, 7.8, 8.4], "range": [1.4, 1.2, 1.0], "range_without_RPBE": [1.4, 1.2, 1.0]}}, "from_the_gas": {"about": "Of an ideal gas that is trapped at every collision, and then either leaves or takes this step, on 15 sites a nm². It assumes a free way to where the path begins, which may be a ready hole in the layer, so the real chance may be orders of magnitude lower.", "collisions_per_site_and_s_at_10_Pa": [4800.0, 4400.0, 4000.0], "log10_chance_per_collision_if_the_way_in_is_free": {"rev-vdW-DF2": [0.0, 0.0, 0.0], "r²SCAN+rVV10": [0.0, 0.0, 0.0], "optB88-vdW": [0.0, 0.0, 0.0], "RPBE": [0.0, -0.3, -0.7], "range": [0.0, 0.3, 0.7], "range_without_RPBE": [0.0, 0.0, 0.0]}}}, "in_rev-vdW-DF2": {"apart": {"SiH2I2*": "Si to 2 Mo and 2 Si; H to 1 Mo (×2)", "I*": "I to 1 Mo and 1 Si", "SiH2I*": "Si to 2 Mo and 2 Si; H to 1 Mo; I to 1 Si"}, "along_the_path": {"before": {"eV_against_the_top_on_the_structures_mesh": -0.15, "parting_I1–Si2_Å": 2.54, "bonded": "Si to 2 Mo and 2 Si; H to 1 Mo (×2)"}, "top": {"eV_against_the_top_on_the_structures_mesh": 0.0, "parting_I1–Si2_Å": 2.93, "bonded": "I to 1 Si; Si to 2 Mo and 2 Si; H to 1 Mo (×2)"}, "after": {"eV_against_the_top_on_the_structures_mesh": -0.41, "parting_I1–Si2_Å": 3.89, "bonded": "I to 1 Mo and 1 Si; Si to 2 Mo and 1 Si; H to 1 Mo (×2)"}}, "at_the_top": {"bonds_to_the_slab_Å": {"I1–Si(s)": [2.75], "Si2–Mo(s)": [2.52, 2.54], "Si2–Si(s)": [2.55, 2.73], "H3–Mo(s)": [1.83], "H4–Mo(s)": [1.83]}, "own_bonds_Å": {"I1–Si2": 2.93, "Si2–H3": 1.71, "Si2–H4": 1.7, "Si2–I5": 2.46}, "bader_charge_e": -0.49, "bader_charges_e": {"I1": -0.34, "Si2": 1.23, "H3": -0.48, "H4": -0.48, "I5": -0.41}, "work_function_eV": {"the_layer_alone": 5.27, "with_it": 5.12}, "wavenumbers_cm-1": "47i 31 34 49 71 103 159 222 417 511 549 1034 1079 1482 1512", "to_the_nearest_spectators_Å": ["I1–O(l) 4.16", "I5–O(l) 4.85", "I1–C(l) 4.94"], "structure_Å": "I1 0.00 0.00 2.61; Si2 -0.56 2.66 1.52; H3 -2.25 2.46 1.41; H4 1.12 2.56 1.32; I5 -0.61 3.86 3.67; Si(s) -0.61 0.43 -0.04; Mo(s) -2.18 2.44 -0.42; Mo(s) 0.95 2.68 -0.49; Si(s) -0.69 4.69 -0.02; O(l) -2.99 -2.90 2.73; O(l) 1.74 8.00 2.73; C(l) 4.84 -0.16 1.62"}}, "doubts": ["Some of these results are doubtful; see the notes after them."], "notes_on_the_results": {"doubts": ["On PET-MAD 12 of 56 starts of SiH2I2* broke up, so it may split where it reaches the slab, as most of those starts put it in a ready hole in the layer. Its state is only the lowest that stayed whole.", "In rev-vdW-DF2 2 of 5 starts of SiH2I2* on the clean face didn't stay as they were. The lowest of those became SiHI2* + H*, 0.04 eV below the given state, which may be short-lived.", "On PET-MAD 36 of 112 starts of SiH2I2* on the clean face broke up, so it may split as it lands. Its state is only the lowest that stayed whole.", "In rev-vdW-DF2 1 of 6 starts of SiH2I* didn't stay as they were. The lowest of those became SiH2* + I*, 0.48 eV below the given state, which may be short-lived."]}, "run_times": ["a search for a fragment's layers with the learned potential PET-MAD (112 atoms): 2,717 s on 16 vCPUs (AMD EPYC).", "anneals by molecular dynamics, and relaxations with a learned potential, and not DFT (80 atoms): 145 s on one shared H100.", "relaxations with a learned potential, and not DFT (80 atoms): 2 s on one shared H100.", "rev-vdW-DF2 relaxation of a slab in our DFT code, 5 runs (80 atoms): 59 to 442 s each on 16 vCPUs (AMD EPYC, Intel Xeon).", "rev-vdW-DF2 single point on a slab in our DFT code, with a search for lower electronic states, 3 runs (80 to 85 atoms): 21 to 348 s each on 16 vCPUs (AMD EPYC).", "a search for a fragment's poses with the learned potential PET-MAD (77 atoms): 943 s on 16 vCPUs (AMD EPYC).", "a search for a step's saddles with the learned potential PET-MAD, 2 runs (77 to 85 atoms): 760 to 883 s each on 16 vCPUs (AMD EPYC).", "a search for a fragment's poses among spectators with the learned potential PET-MAD (85 atoms): 754 s on 16 vCPUs (Intel Xeon).", "rev-vdW-DF2 search for a saddle and its ends in our DFT code, with the learned potential PET-MAD choosing the steps, 3 runs (85 atoms): 191 to 777 s each on 16 vCPUs (AMD EPYC, Intel Xeon).", "r²SCAN+rVV10 single point on a slab in our DFT code, with a search for lower electronic states, 2 runs (80 to 85 atoms): 119 to 187 s each on 16 vCPUs (AMD EPYC).", "optB88-vdW single point on a slab in our DFT code, with a search for lower electronic states, 2 runs (80 to 85 atoms): 53 to 62 s each on 16 vCPUs (AMD EPYC).", "RPBE single point on a slab in our DFT code, with a search for lower electronic states, 2 runs (80 to 85 atoms): 64 to 67 s each on 16 vCPUs (AMD EPYC, Intel Xeon).", "rev-vdW-DF2 force constants of an adsorbate by finite differences in our DFT code (85 atoms): 662 s on 16 vCPUs (Intel Xeon)."]}